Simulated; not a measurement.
{"step": "SiF3* → SiF2* + F*", "face": "Mo(111)", "about": "Part of a network of reactions for the thermal atomic layer deposition of Mo on itself. The slab was cut from the crystal at rev-vdW-DF2's lattice (a = 3.149 Å), and is 9.7 Å thick, with its lowest 50% of atoms held. In rev-vdW-DF2 its surface energy is 8% above that of the lowest face that was tried, (110). In rev-vdW-DF2's tests of this slab with Cl, CO and an adatom, a finer k-mesh than the energies' moved an energy of adsorption by up to 0.03 eV (1.5%), a wider cell (where the site was the same) by 0.010 eV (0.6%), and more held layers by 0.06 eV (3.7%), where the percentages are of those energies' mean size.", "method": "Plane-wave PAW DFT in our DFT code. rev-vdW-DF2 made the structures and vibrations, from starts that learned potentials proposed, and r²SCAN+rVV10, optB88-vdW and RPBE are single points on those structures. optB88-vdW is close kin to rev-vdW-DF2, so their agreement shows little, and RPBE has no dispersion, so it binds large fragments too weakly. A star marks what is adsorbed. Each fragment is alone in its cell on a clean face, where a film that grows is crowded and rough. Energies are electronic, with no zero-point energy unless they say so. The slab is Mo84, with its lowest 42 atoms held, in a cell of 1.20 nm² by 25 Å, with a dipole correction. Its k-mesh is 2×2 shifted for structures and 3×3 shifted for energies, which are extrapolated from a Gaussian smearing of 0.2 eV. Each energy had a search for lower electronic states. rev-vdW-DF2's also tested for a magnet, and the other methods have spin only where it found one. Wavenumbers are with the slab held still, so by the reduced mass the stretch of a bond to one of its atoms is too low, by up to about half where that atom is much the lighter. Reactants and products are each at their lowest found, and apart, from runs that aren't among those timed here. Atoms count as bonded within 1.22 times the sum of their covalent radii plus 0.1 Å, and hollows of different stacking aren't told apart.", "search": "The learned potential PET-MAD began 18 scans and 40 guesses with the bonds half made, and refined the lowest, which it also tried at 24 other places. Another learned potential climbed from 32 copies of the lowest tops. DFT tried 2 of the lowest paths, and a lower one may exist. Moves between sites and conformers are taken to be faster than the step. One calculator jumped between all these structures, which is the likely cause of any warning on its trajectory's energy.", "known_errors": ["Against 15 barriers of small molecules on Ru, Rh, Ir and NiAl, derived from measurements (three are those of functionals that match molecular beams, one of them RPBE), the mean absolute error was 0.41 eV (46% of the mean size) in rev-vdW-DF2, 0.50 (55%) in r²SCAN+rVV10, 0.35 (39%) in optB88-vdW and 0.16 (18%) in RPBE. On average rev-vdW-DF2 put the 7 from the gas 0.56 eV (77%) too low, the 5 splittings on the surface 0.29 eV (31%) too low and the 3 recombinations 0.28 eV (22%) too high. In rev-vdW-DF2, 29 differences between them of over 0.2 eV (0.87 on average) were 58% off, and 86% had the right sign. So rev-vdW-DF2 missed our pass mark (0.2 eV and 25%, with differences under 50% off and 85% right in sign). RPBE met it. Trends between faces are barely tested. No measured case had a halogen, a precursor or a large ligand, or was on Mo or a silicide.", "A random 162 steps were searched again on PET-MAD alone, about three times as hard and from another seed. In rev-vdW-DF2 its top was over 0.1 eV lower (about 14% of a typical barrier) in 24, and that much higher in 11. Only 10 of the lower ones were converged saddles that lead to the products, and those were at most 0.5 eV lower.", "As a test of the program alone, VASP made r²SCAN+rVV10 single points on the same structures for 1099 steps of smaller fragments without spin. Its barriers differed from our DFT code's by a mean 0.004 eV (0.6% of their mean size), and by at most 0.03."], "outcome": "The top is a saddle that was converged on DFT's forces, with a negative curvature along its mode. DFT relaxations from its two sides gave the structures before and after it. Those could stop at 0.05 eV/Å, so either may be a shelf and no true minimum.", "top_above_the_reactants_eV": {"rev-vdW-DF2": 0.51, "r²SCAN+rVV10": 0.62, "optB88-vdW": 0.52, "RPBE": 0.41, "range": "0.21 eV, 41% of their mean size (0.11 eV without RPBE)"}, "reaction_energy_eV": {"rev-vdW-DF2": 0.0, "r²SCAN+rVV10": 0.15, "optB88-vdW": -0.01, "RPBE": -0.16, "range": "0.31 eV, of values near zero (0.16 eV without RPBE)", "signs": "differ, but only by RPBE's"}, "rates": {"about": "By transition-state theory, at kT/h over the highest in free energy of the top and the two sides, with no tunnelling, diffusion or count of equivalent paths. Where two fragments meet, a constant is per site, and is to be multiplied by both coverages. The adsorbate's atoms vibrate harmonically on a rigid slab, with imaginary modes and those under 50 cm⁻¹ raised to that, which understates the entropy of what is loosely bound.", "°C": [200, 300, 400], "forward": {"rev-vdW-DF2_zero_point_change_to_the_top_eV": -0.04, "rev-vdW-DF2_prefactor_over_the_top_at_300_°C_per_s": "1.6e+13", "log10_rate_constant_per_s": {"rev-vdW-DF2": [8.1, 9.1, 9.7], "r²SCAN+rVV10": [6.9, 8.1, 8.9], "optB88-vdW": [8.0, 9.0, 9.6], "RPBE": [9.2, 9.9, 10.5], "range": [2.3, 1.8, 1.6], "range_without_RPBE": [1.2, 1.0, 0.8]}}, "backward": {"rev-vdW-DF2_zero_point_change_to_the_top_eV": 0.0, "rev-vdW-DF2_prefactor_over_the_top_at_300_°C_per_s": "3.9e+12", "log10_rate_constant_per_s": {"rev-vdW-DF2": [7.2, 8.1, 8.8], "r²SCAN+rVV10": [7.6, 8.5, 9.1], "optB88-vdW": [7.0, 8.0, 8.7], "RPBE": [6.5, 7.6, 8.4], "range": [1.1, 0.9, 0.7], "range_without_RPBE": [0.6, 0.5, 0.4]}}}, "in_rev-vdW-DF2": {"apart": {"SiF3*": "F to 1 Mo (×3); Si to 7 Mo", "F*": "F to 1 Mo", "SiF2*": "F to 1 Mo (×2); Si to 6 Mo"}, "along_the_path": {"before": {"eV_against_the_top_on_the_structures_mesh": -0.49, "parting_Si2–F3_Å": 1.7, "bonded": "F to 1 Mo (×3); Si to 7 Mo"}, "top": {"eV_against_the_top_on_the_structures_mesh": 0.0, "parting_Si2–F3_Å": 2.43, "bonded": "F to 1 Mo (×3); Si to 7 Mo"}, "after": {"eV_against_the_top_on_the_structures_mesh": -0.51, "parting_Si2–F3_Å": 4.06, "bonded": "F to 1 Mo (×2); Si to 6 Mo; F to 2 Mo"}}, "at_the_top": {"bonds_to_the_slab_Å": {"F1–Mo(s)": [2.46], "Si2–Mo(s)": [2.45, 2.79, 2.79, 2.8, 3.0, 3.1, 3.1], "F3–Mo(s)": [1.97], "F4–Mo(s)": [2.45]}, "own_bonds_Å": {"F1–Si2": 1.68, "Si2–F4": 1.68}, "bader_charge_e": -1.17, "bader_charges_e": {"F1": -0.86, "Si2": 1.23, "F3": -0.68, "F4": -0.86}, "work_function_eV": {"clean": 4.27, "with_it": 4.77}, "d_band_centre_of_the_bonded_atoms_when_clean_eV": -0.17, "largest_move_of_a_slab_atom_Å": 0.17, "wavenumbers_cm-1": "130i 92 98 106 141 148 170 212 351 494 669 678", "structure_Å": "F1 0.00 0.00 2.04; Si2 0.71 -1.07 0.95; F3 -0.71 -2.70 2.06; F4 1.87 -1.62 2.03; Mo(s) -0.21 1.41 0.04; Mo(s) 0.67 -1.12 -1.49; Mo(s) -1.87 -0.65 -0.72; Mo(s) 1.49 -3.56 -0.72; Mo(s) 2.36 0.82 -0.70; Mo(s) 3.30 -1.61 0.04; Mo(s) -1.05 -3.09 0.16"}}, "run_times": ["a search for a fragment's poses with the learned potential PET-MAD (88 atoms): 498 s on 16 vCPUs (Intel Xeon).", "a search for a step's saddles with the learned potential PET-MAD (88 atoms): 832 s on 16 vCPUs (Intel Xeon).", "rev-vdW-DF2 search for a saddle and its ends in our DFT code, with the learned potential PET-MAD choosing the steps (88 atoms): 743 s on 16 vCPUs (AMD EPYC).", "rev-vdW-DF2 relaxation of a slab in our DFT code (84 atoms): 71 s on 16 vCPUs (Intel Xeon).", "rev-vdW-DF2 single point on a slab in our DFT code, with a search for lower electronic states, 3 runs (84 to 88 atoms): 55 to 929 s each on 16 vCPUs (AMD EPYC, Intel Xeon).", "r²SCAN+rVV10 single point on a slab in our DFT code, with a search for lower electronic states, 2 runs (84 to 88 atoms): 183 to 242 s each on 16 vCPUs (AMD EPYC).", "optB88-vdW single point on a slab in our DFT code, with a search for lower electronic states, 2 runs (84 to 88 atoms): 71 to 81 s each on 16 vCPUs (AMD EPYC, Intel Xeon).", "RPBE single point on a slab in our DFT code, with a search for lower electronic states, 2 runs (84 to 88 atoms): 127 to 168 s each on 16 vCPUs (Intel Xeon).", "searches for saddles and their ends with a learned potential, and not DFT (88 atoms): 7 s on one shared H100.", "rev-vdW-DF2 force constants of an adsorbate by finite differences in our DFT code (88 atoms): 413 s on 16 vCPUs (AMD EPYC)."]}